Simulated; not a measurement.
{"formula": "Ba2MnMoO6", "space_group": "R-3m", "property": "band gap", "method": {"name": "HSE06, without phonons or spin–orbit coupling", "program": "dft", "known_error": "In our tests on 44 magnetic insulators of 3d metals, HSE06 missed the measured gap, mostly an edge of absorption, by 0.7 eV on average, and was usually too wide."}, "notes": ["Whether the gap is direct is judged in the zone of the magnetic cell, which is twice as large as the crystal's primitive cell and folds its bands.", "The remaining notes are on the crystal's structure and ground state.", "r²SCAN+U can choose the wrong magnetic order, or give one to a crystal that really has none."], "caution": "The crystal's structure or ground state is in some doubt; see the notes after the results.", "structure": {"cell": {"a": 5.856, "c": 28.857}, "sites": [["Ba", "6c", 0, 0, 0.1288], ["Ba", "6c", 0, 0, 0.2809], ["Mn", "6c", 0, 0, 0.4036], ["Mo", "3a", 0, 0, 0], ["Mo", "3b", 0, 0, 0.5], ["O", "18h", 0.154, 0.846, 0.0385], ["O", "18h", 0.1537, 0.8463, 0.4606]], "relaxed_in": "r²SCAN+U (U = 1.7 eV on Mn and 2.7 eV on Mo)", "starting_structure": "a calculated one from the Alexandria database"}, "values": {"band_gap_eV": 1.9, "gap_type": "direct", "least_direct_gap_eV": 1.9, "sizes_of_the_largest_moments_within_atomic_spheres_μB": {"Mn": 4.03}}, "measured": ["Measured on Ba2MnMoO6 (cubic rock-salt-ordered double perovskite, Fm-3m): ordered moment 4.04 μB (powder, for Mn, neutron diffraction)."], "ground_state": {"method": "r²SCAN+U", "program": "dft", "energy_above_hull_meV_per_atom": 52, "band_gap_eV": 1.17, "magnetic_order": "antiferromagnetic"}, "notes_on_the_results": {"notes": ["The remaining notes are on the crystal's structure and ground state.", "The crystal lies 52 meV per atom above another structure of this formula, a measured one (COD 7222334) in space group Fm-3m.", "In rougher runs, whose k-points may differ, another magnetic order lies only 1.6 meV per Mn above the one that is given, and has a gap in r²SCAN+U that is about 0.4 eV wider."]}, "run_times": {"this_property": ["HSE06 single point with band energies (40 atoms, 12 k-points, bands at 6 k-points, spin-polarised): 87 s on 32 vCPUs (AMD EPYC)."]}}